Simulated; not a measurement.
{"subject": "InN with C on 2.78% of the In sites (8.9×10²⁰ cm⁻³)", "series": ["Dopants on 2.78% of the In sites of InN (8.9×10²⁰ cm⁻³)", "C on In in InN"], "host": {"name": "InN", "space_group": "P6_3mc", "conventional_vectors_ang": {"a": [1.774, 3.072, 0.0], "b": [1.774, -3.072, 0.0], "c": [0.0, 0.0, -5.722]}, "about": "Its lattice was relaxed beforehand in our DFT code, with r²SCAN.", "conduction_edge_at": "Γ", "valence_edge_at": "Γ"}, "cell": {"about": "One neutral dopant in a periodic cell with the undoped lattice, so the dopants form an ordered array, all of them substitutional, with no pairs, clusters or compensating defects. It doesn't show whether so much can be dissolved, or how much of it would be active in a real sample. In particular, one neutral dopant can't form a negative DX centre by taking another's electron.", "formula": "In35N36C", "nearest_dopants_apart_ang": 10.6, "vectors_ang": [[5.321, -9.217, 0.0], [-5.321, -9.217, 0.0], [0.0, 0.0, -11.444]]}, "structure": {"method": "r²SCAN in VASP 6.6.1 (our patched build), on a k-mesh of 3×3×3, through Γ, with our own optimiser. PBEsol first relaxed 6 starts with no symmetry in a cell of 72 atoms: the dopant on its site, with its neighbours moved out or in, with a bond broken in either of two ways, and shaken. r²SCAN then relaxed the lowest few there, each with the symmetry that it nearly had, and the best once more with no symmetry and a bond stretched. A form with less symmetry is taken only if it's lower by about 0.03 eV. In r²SCAN, a dopant whose valence differs from the replaced atom's began with a moment, and unless one is given lost it, or was lower without it. A hybrid's own relaxation, which wasn't run, might trap a carrier that this leaves free.", "site": "In site, beside 4 N", "point_group": "m", "keeps_the_site's_symmetry": false, "dopant's_move_ang": 0.69, "bonds_ang": ["N 1.409", "N 1.415", "N 1.415", "N 3.082"], "the_replaced_atom's_bonds_ang": ["N 2.161", "N 2.161", "N 2.161", "N 2.171"], "atoms_near_the_dopant_ang": ["C 0.000 0.000 0.000", "N 0.000 0.350 1.365", "N -1.227 -0.269 -0.652", "N 1.227 -0.269 -0.652", "In -1.709 -2.456 -0.180", "In 1.709 -2.456 -0.180", "N 0.000 2.933 -0.948", "In -1.765 -0.416 2.559", "In 1.765 -0.416 2.559", "In -1.651 -0.318 -2.977", "In 1.651 -0.318 -2.977", "In 3.454 0.696 -0.183", "In -3.454 0.696 -0.183", "In 0.000 2.673 2.447", "N -1.766 -2.480 1.968", "N 1.766 -2.480 1.968", "N 0.000 -3.507 -0.916", "N 0.000 0.750 -3.808", "N 3.539 0.629 1.958", "N -3.539 0.629 1.958", "In 0.000 2.787 -3.033", "In 1.761 3.789 -0.261", "In -1.761 3.789 -0.261"], "other_forms": [{"energy_over_it_eV": 0.51, "site": "In site, beside 4 N", "point_group": "3m", "keeps_the_site's_symmetry": true, "dopant's_move_ang": 0.61, "bonds_ang": ["N 1.419", "N 1.419", "N 1.419", "N 3.465"]}, {"energy_over_it_eV": 0.98, "site": "In site, beside 4 N", "point_group": "3m", "keeps_the_site's_symmetry": true, "dopant's_move_ang": 0.02, "bonds_ang": ["N 1.581", "N 1.590", "N 1.590", "N 1.590"]}]}, "lattice_strain": {"method": "r²SCAN in VASP 6.6.1 (our patched build): the doped cell's stress, less the undoped cell's and corrected for the plane waves' cutoff and the forces left on its atoms, over the host's stiffness. This is the strain that would free the cell, to first order, averaged over the dopant's orientations. It includes the free carriers' own effect. The bands below are at the undoped lattice, and the gap's further change is the undoped host's under this strain, in r²SCAN.", "known_error": "Against measured lattices, for 17 dopants in Si, Ge, diamond, GaAs, GaSb and two oxides, the median error in the strain over the dopants' density was 0.25 Å³, or 9%, with every sign right, which passed our check. In those oxides, Nb's in SrTiO₃ was 1% too large, and Sn's in In₂O₃ 37% too small. It has no layered host.", "mean_linear_strain_percent": -0.344, "by_axis_percent": {"across c": -0.142, "along c": -0.747}, "linear_strain_over_the_dopants'_density_ang3": -3.86}, "bands": {"method": "Each method is a self-consistent run in VASP 6.6.1 (our patched build) on the structure above, with a Gaussian smearing of 0.08 eV and no spin–orbit coupling. Our own script unfolds its orbitals by projecting them on the host's Bloch states. A doped cell's band edge is where most of the weight of the host's edge state has gone, so the dopant's own states may lie in the gap beyond it. Where the dopant splits degenerate states, an edge or valley is the mean of those that fold onto one k-point of the cell. Changes are from the same cell with no dopant, and an edge's own shift is against the mean potential at the cores of the host's atoms beyond the dopant's neighbours. A share on an atom is that of the weight within all the atoms' spheres. Carriers count as free where over half of their orbital (or 35%, if that gives a whole number of them) lies on the host's few states nearest the edge, or nearly all on its nearest dozen, and the edge itself holds some. Two filled orbitals that share one such state evenly count as one. The plane waves reach 430 eV, with the PAW files C_GW, In_d_GW and N_GW. The undoped host's Fermi surface for that many carriers comes from fine k-meshes of its primitive cell, in the same method, at 0 K, and gives the rigid bands' values. The unfolded band's shift and slope at one pair of k-points then give the values with the dopant, and those with the same carriers in a uniform background in its place. Those points lie away from the array's Bragg planes, on HSE06's surface for the nearest of 0.5, 1, 2 or 3 carriers in the cell. An ordered array also slows an orbital just by mixing in the host's states that it folds nearby, as a random alloy wouldn't. So the slope is divided by that which the same mixture of up to 14 of the nearest would have in the rigid bands. The Fermi level and the edges keep the array's repulsion between those states, except among nearly level ones, whose mean is taken. The optical mass is ne²/ε₀ωp², with ωp unscreened, so a measured plasma edge lies lower by about √ε∞. It has no enhancement by phonons. None of these functionals has the carriers' dynamical screening, which narrows a real doped crystal's gap, and only the hybrid has part of their exchange. The absorption edge is the lowest vertical transition that the carriers don't block, whether or not it's allowed, with no excitons or band tails. The band that holds no carriers is taken to shift as its edge does. The array folds host states near the conduction edge onto each other, and the dopant's self-consistent potential mixes them. The scattering potential is the root-mean-square matrix element between those that first become nearly level, about 1.44 eV from the edge and 0.55 Å⁻¹ apart, times the cell's volume. Where a second band is nearly level at the same wavevector, the mean includes the element with it too, which may be zero by symmetry. In the Born approximation the rate of scattering between them goes as its square. It isn't a mobility, and says nothing of scattering between other states. It's left out where the dopant mixes them strongly with further levels. Levels are from the doped cell's valence edge, and their ranges are over the k-points that were run. The dopant's own are the states with over a quarter of their weight on it, within the energies that were looked at. For these levels, an edge that isn't well defined is taken as the undoped cell's, aligned by the potential at the cores, or, in a cell with no free carriers or partly filled band, as its lowest empty level, if that is higher.", "known_error": "The masses missed our check against measured plasma energies: for 10 pairs of host and dopant, HSE06's median error was 32%, and the meta-GGAs' 19 to 34%. In HSE06, Mo in In₂O₃ got no mass, and counts as a miss. P in Ge was within 1%, Sn in In₂O₃ about 10% too light, C in GaAs 45% too heavy, and Nb in SrTiO₃ 65% too light. Two labs' masses for Al in ZnO themselves differ by a factor of 1.8. The rise of the absorption edge, or of the Fermi level over the valence edge, missed our check: for 10 donors in oxides and GaN, HSE06's was always above the measured one, by a median of 0.24 eV, or 82%, and the meta-GGAs' by 0.23 to 0.29 eV. It had the right order in 39 of the 41 pairs of one lab's samples that differ by over 0.05 eV. The gap's narrowing by carriers missed our check: for Si in β-Ga₂O₃ and Zn in GaAs, HSE06 gave only about 12% of that inferred from measurements, and the meta-GGAs about 5%. In our tests on F in ZnO and Al in Si, a cutoff of 620 eV with finer grids moved the meta-GGAs' change of gap, Fermi level and mass by at most 1%. For Al in 54 atoms of Si, a finer k-mesh moved HSE06's by 3%, 1% and under 1%. The array's shape matters. For 147 dopants in two shapes of cell, scaled to one concentration, r²SCAN's change of gap differed by a median of 0.012 eV (28% of it), and for one in ten by over 0.04 eV, or more than its own size. Between two shapes of cell, for 120 donors and acceptors in r²SCAN, the dopant's effect on the Fermi level differed by a median of 0.006 eV (2% of its depth), and for one in ten by over 0.04 eV (9%). Its effect on the mass differed by under 4% of the mass for nine in ten.", "HSE06, a screened hybrid": {"k_mesh": "2×2×2, shifted off Γ", "spin": "It was run without spin.", "outcome": "Each dopant gives 1 free electron to the host's conduction band, or 8.9×10²⁰ cm⁻³.", "undoped_gap_eV": 0.66, "gap_change_eV": -0.059, "conduction_edge": {"shift_eV": -0.103, "weight_kept_percent": 80, "on_the_dopant_percent": 0.4, "split_between": [{"shift_eV": -0.43, "weight_percent": 13}, {"shift_eV": -0.103, "weight_percent": 80}]}, "valence_edge": {"shift_eV": -0.043, "weight_kept_percent": 73, "on_the_dopant_percent": 0.1, "split_between": [{"shift_eV": -0.144, "weight_percent": 23}, {"shift_eV": -0.056, "weight_percent": 7}, {"shift_eV": 0.015, "weight_percent": 42}]}, "free_electrons": {"with_the_dopant": {"fermi_level_above_the_conduction_edge_eV": 1.414, "fermi_level_above_the_valence_edge_eV": 2.015, "absorption_edge's_rise_eV": 1.522, "optical_mass_in_electron_masses": 0.427, "unscreened_plasma_energy_eV": 1.7}, "undoped_in_a_uniform_background": {"gap_change_eV": -0.088, "fermi_level_above_the_conduction_edge_eV": 1.596, "absorption_edge's_rise_eV": 1.675, "optical_mass_in_electron_masses": 0.38, "unscreened_plasma_energy_eV": 1.8}, "undoped_with_rigid_bands": {"fermi_level_above_the_conduction_edge_eV": 1.563, "absorption_edge's_rise_eV": 1.73, "optical_mass_in_electron_masses": 0.383, "optical_mass_by_axis": {"across c": 0.395, "along c": 0.36}, "unscreened_plasma_energy_eV": 1.79, "states_at_the_fermi_level_per_eV_cm3": 1.5e+21}}, "band_at_the_fermi_surface": {"slope_over_the_undoped_band's": 0.9, "with_only_the_seven_nearest_put_down_to_the_array": 0.89, "with_the_array's_own_slowing": 0.88, "weight_kept_percent": 79, "on_the_dopant_percent": 2.3, "mostly_in_its_shell": "p", "on_the_replaced_atom_when_undoped_percent": 1.1}, "scattering_potential_for_electrons_eV_ang3": 52.0, "impurity_bands_in_the_gap": [{"mean_eV": 0.27, "range_eV": [0.21, 0.29], "filled_percent": 100, "on_the_dopant_percent": 0, "on_its_neighbours_percent": 56, "can_hold_electrons": 2}], "energies_looked_at_eV": [-1.1, 4.1]}, "r²SCAN, a meta-GGA": {"k_mesh": "4×4×4, shifted off Γ", "spin": "It was run without spin.", "outcome": "Each dopant gives 1 free electron to the host's conduction band, or 8.9×10²⁰ cm⁻³.", "undoped_gap_eV": 0.069, "conduction_edge": {"note": "It isn't well defined, since this method nearly closes the host's gap, so that it mixes with a valence state of the same symmetry."}, "valence_edge": {"shift_eV": -0.035, "weight_kept_percent": 74, "on_the_dopant_percent": 0.1, "split_between": [{"shift_eV": -0.15, "weight_percent": 11}, {"shift_eV": -0.072, "weight_percent": 20}, {"shift_eV": 0.013, "weight_percent": 43}]}, "free_electrons": {"with_the_dopant": {"fermi_level_above_the_valence_edge_eV": 1.484, "absorption_edge's_rise_eV": 1.571, "optical_mass_in_electron_masses": 0.487, "unscreened_plasma_energy_eV": 1.59}, "undoped_in_a_uniform_background": {"fermi_level_above_the_conduction_edge_eV": 1.585, "absorption_edge's_rise_eV": 1.725, "optical_mass_in_electron_masses": 0.427, "unscreened_plasma_energy_eV": 1.7}, "undoped_with_rigid_bands": {"fermi_level_above_the_conduction_edge_eV": 1.582, "absorption_edge's_rise_eV": 1.738, "optical_mass_in_electron_masses": 0.426, "optical_mass_by_axis": {"across c": 0.439, "along c": 0.401}, "unscreened_plasma_energy_eV": 1.7, "states_at_the_fermi_level_per_eV_cm3": 1.7e+21}, "rigid_bands'_change_with_spin_orbit_coupling": {"fermi_level's_depth_eV": -0.002, "optical_mass_percent": 0}}, "band_at_the_fermi_surface": {"slope_over_the_undoped_band's": 0.87, "with_only_the_seven_nearest_put_down_to_the_array": 0.87, "with_the_array's_own_slowing": 0.86, "weight_kept_percent": 77, "on_the_dopant_percent": 2.3, "mostly_in_its_shell": "p", "on_the_replaced_atom_when_undoped_percent": 1.1}}, "TASK, a meta-GGA made for band gaps": {"k_mesh": "4×4×4, shifted off Γ", "spin": "It was run without spin.", "outcome": "Each dopant gives 1 free electron to the host's conduction band, or 8.9×10²⁰ cm⁻³.", "undoped_gap_eV": 0.585, "conduction_edge": {"note": "It isn't well defined, since the dopant spreads its weight over levels that lie well apart.", "split_between": [{"shift_eV": -0.302, "weight_percent": 25}, {"shift_eV": -0.061, "weight_percent": 67}]}, "valence_edge": {"shift_eV": -0.034, "weight_kept_percent": 73, "on_the_dopant_percent": 0.1, "split_between": [{"shift_eV": -0.12, "weight_percent": 26}, {"shift_eV": 0.022, "weight_percent": 42}]}, "free_electrons": {"with_the_dopant": {"fermi_level_above_the_valence_edge_eV": 1.9, "absorption_edge's_rise_eV": 1.476, "optical_mass_in_electron_masses": 0.447, "unscreened_plasma_energy_eV": 1.66}, "undoped_in_a_uniform_background": {"gap_change_eV": -0.047, "fermi_level_above_the_conduction_edge_eV": 1.546, "absorption_edge's_rise_eV": 1.66, "optical_mass_in_electron_masses": 0.39, "unscreened_plasma_energy_eV": 1.77}, "undoped_with_rigid_bands": {"fermi_level_above_the_conduction_edge_eV": 1.53, "absorption_edge's_rise_eV": 1.69, "optical_mass_in_electron_masses": 0.39, "optical_mass_by_axis": {"across c": 0.403, "along c": 0.366}, "unscreened_plasma_energy_eV": 1.77, "states_at_the_fermi_level_per_eV_cm3": 1.5e+21}}, "band_at_the_fermi_surface": {"slope_over_the_undoped_band's": 0.87, "with_only_the_seven_nearest_put_down_to_the_array": 0.87, "with_the_array's_own_slowing": 0.86, "weight_kept_percent": 77, "on_the_dopant_percent": 2.6, "mostly_in_its_shell": "p", "on_the_replaced_atom_when_undoped_percent": 1.1}, "impurity_bands_in_the_gap": [{"mean_eV": 0.33, "range_eV": [0.27, 0.36], "filled_percent": 100, "on_the_dopant_percent": 0, "on_its_neighbours_percent": 58, "can_hold_electrons": 2}], "energies_looked_at_eV": [-1.1, 4.1]}, "LAK, a meta-GGA made for gaps and bonding": {"k_mesh": "4×4×4, shifted off Γ", "spin": "It was run without spin.", "outcome": "Each dopant gives 1 free electron to the host's conduction band, or 8.9×10²⁰ cm⁻³.", "undoped_gap_eV": 0.349, "gap_change_eV": -0.108, "conduction_edge": {"shift_eV": -0.136, "weight_kept_percent": 72, "on_the_dopant_percent": 0.8, "split_between": [{"shift_eV": -0.136, "weight_percent": 72}, {"shift_eV": 0.049, "weight_percent": 18}]}, "valence_edge": {"shift_eV": -0.028, "weight_kept_percent": 73, "on_the_dopant_percent": 0.1, "split_between": [{"shift_eV": -0.11, "weight_percent": 25}, {"shift_eV": 0.025, "weight_percent": 42}]}, "free_electrons": {"with_the_dopant": {"fermi_level_above_the_conduction_edge_eV": 1.434, "fermi_level_above_the_valence_edge_eV": 1.675, "absorption_edge's_rise_eV": 1.478, "optical_mass_in_electron_masses": 0.472, "unscreened_plasma_energy_eV": 1.61}, "undoped_in_a_uniform_background": {"gap_change_eV": -0.018, "fermi_level_above_the_conduction_edge_eV": 1.523, "absorption_edge's_rise_eV": 1.658, "optical_mass_in_electron_masses": 0.413, "unscreened_plasma_energy_eV": 1.72}, "undoped_with_rigid_bands": {"fermi_level_above_the_conduction_edge_eV": 1.516, "absorption_edge's_rise_eV": 1.668, "optical_mass_in_electron_masses": 0.413, "optical_mass_by_axis": {"across c": 0.425, "along c": 0.391}, "unscreened_plasma_energy_eV": 1.72, "states_at_the_fermi_level_per_eV_cm3": 1.6e+21}}, "band_at_the_fermi_surface": {"slope_over_the_undoped_band's": 0.87, "with_only_the_seven_nearest_put_down_to_the_array": 0.87, "with_the_array's_own_slowing": 0.86, "weight_kept_percent": 77, "on_the_dopant_percent": 2.4, "mostly_in_its_shell": "p", "on_the_replaced_atom_when_undoped_percent": 1.1}, "scattering_potential_for_electrons_eV_ang3": 42.0}, "agreement": "The methods agree on the number of free carriers. At the undoped lattice the gap narrows in HSE06 and LAK. Against the rigid bands', the optical mass rises in HSE06, r²SCAN, TASK and LAK."}, "run_times": ["PBEsol relaxation of a doped cell in VASP, 6 runs (72 atoms): 613 to 1,028 s each on 8 vCPUs (AMD EPYC, Intel Xeon).", "r²SCAN relaxation of a doped cell in VASP, 4 runs (72 atoms): 2,433 to 6,334 s each on 32 vCPUs (AMD EPYC, Intel Xeon).", "r²SCAN bands of the doped cell in VASP (72 atoms): 2,915 s on 32 vCPUs (AMD EPYC).", "r²SCAN stress of the doped cell in VASP (72 atoms): 3,071 s on 32 vCPUs (AMD EPYC).", "r²SCAN stress of the undoped cell in VASP (72 atoms): 1,337 s on 32 vCPUs (Intel Xeon).", "r²SCAN bands of the undoped cell in VASP (72 atoms): 883 s on 32 vCPUs (AMD EPYC).", "r²SCAN bands of the undoped cell with carriers in a uniform background in VASP (72 atoms): 2,046 s on 32 vCPUs (Intel Xeon).", "TASK bands of the doped cell in VASP (72 atoms): 2,479 s on 32 vCPUs (AMD EPYC).", "TASK bands of the undoped cell in VASP (72 atoms): 751 s on 32 vCPUs (AMD EPYC).", "TASK bands of the undoped cell with carriers in a uniform background in VASP (72 atoms): 1,381 s on 32 vCPUs (AMD EPYC).", "LAK bands of the doped cell in VASP (72 atoms): 2,060 s on 32 vCPUs (Intel Xeon).", "LAK bands of the undoped cell in VASP (72 atoms): 1,114 s on 32 vCPUs (AMD EPYC).", "LAK bands of the undoped cell with carriers in a uniform background in VASP (72 atoms): 756 s on 32 vCPUs (Intel Xeon).", "HSE06 bands of the doped cell in VASP (72 atoms): 11,852 s on 32 vCPUs (Intel Xeon).", "HSE06 bands of the undoped cell in VASP (72 atoms): 12,680 s on 32 vCPUs (Intel Xeon).", "HSE06 bands of the undoped cell with carriers in a uniform background in VASP (72 atoms): 7,656 s on 32 vCPUs (Intel Xeon)."]}